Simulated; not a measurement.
{"formula": "Sr2Pt4InAl3", "space_group": "P-4m2", "property": "relaxed structure and formation energy", "method": {"name": "r²SCAN", "program": "our DFT code", "known_error": "On alloys and other crystals with few anions or none in our tests, it missed measured formation enthalpies by 0.05 eV per atom and volumes by 1.5% on average. Its competing phases and elements may have used any of our builds. Put on one zero, their energies agreed within 0.13 meV per atom in nine of ten, but about one magnetic run in fifty ended in another state."}, "notes": ["A learned potential took the relaxation's first steps, and DFT finished it. No distortion of lower symmetry was looked for, except any that an order of spins or orbitals brings, so the crystal may be unstable against one.", "The values with spin–orbit coupling rest on a further run, with no atom moved. All the others leave it out. In our tests on six compounds, our DFT code and VASP differed by 0.01 eV per atom on average in the coupling's effect on the formation energy.", "The hull is built from a list of measured and predicted phases of these elements, in the same method. Most of those were relaxed by a learned potential and then loosely by DFT, which in a few left the potential's cell as it was.", "In our tests the cohesive energies of 22 transition metals missed by 0.4 eV per atom on average, and a compound carries its elements' errors in proportion.", "The states at the Fermi level are averaged over about 0.1 eV.", "A label such as Pt1 counts that element's sites, in the structure's order.", "The formation energy is relative to fcc Sr (ferromagnetic in r²SCAN, unlike the real metal; the moments lower that metal by about 8 meV per Sr atom), fcc Pt, tetragonal In and fcc Al.", "Our list of phases has no other structure of this formula, so none was compared."], "structure": {"cell": {"a": 4.482, "c": 10.235}, "sites": [["Sr", "2g", 0, 0.5, 0.2391], ["Pt", "1a", 0, 0, 0], ["Pt", "1b", 0.5, 0.5, 0], ["Pt", "2g", 0, 0.5, 0.6415], ["In", "1c", 0.5, 0.5, 0.5], ["Al", "1d", 0, 0, 0.5], ["Al", "2g", 0, 0.5, 0.8859]], "relaxed_in": "r²SCAN", "before_relaxation": {"source": "a calculated one from the Alexandria database", "space_group": "P-4m2", "cell": {"a": 4.497, "c": 10.352}, "sites": [["Sr", "2g", 0, 0.5, 0.2396], ["Pt", "1a", 0, 0, 0], ["Pt", "1b", 0.5, 0.5, 0], ["Pt", "2g", 0, 0.5, 0.6423], ["In", "1c", 0.5, 0.5, 0.5], ["Al", "1d", 0, 0, 0.5], ["Al", "2g", 0, 0.5, 0.8844]]}}, "values": {"formation_energy_eV_per_atom": -0.995, "energy_above_hull_meV_per_atom": 33, "cohesive_energy_eV_per_atom": 4.94, "band_gap_eV": 0.0, "states_at_fermi_level_per_eV_per_atom": 0.45, "unenhanced_sommerfeld_coefficient_mJ_per_K2_per_mol_of_atoms": 1.06, "density_g_per_cm3": 9.3, "volume_Å3_per_atom": 20.56, "magnetic_order": "none", "formation_energy_with_spin_orbit_eV_per_atom": -0.966, "band_gap_with_spin_orbit_eV": 0.0, "states_at_fermi_level_with_spin_orbit_per_eV_per_atom": 0.44, "dimensions_of_bonding": 3, "is_polar": false, "nearest_neighbours_Å": {"Pt–Al": 2.5, "Pt–In": 2.67, "Sr–Pt": 3.32}, "neighbours": {"Sr": "8 Pt (4 at 3.32 and 4 at 3.40 Å), 7 Al (4 at 3.42, 2 at 3.49 and 1 at 3.61 Å) and 2 In at 3.49 Å", "Pt1 and Pt2": "4 Al at 2.53 Å, 4 Pt at 3.17 Å and 4 Sr at 3.32 Å", "Pt3": "3 Al (1 at 2.50 and 2 at 2.67 Å), 2 In at 2.67 Å and 4 Sr at 3.40 Å", "In": "4 Pt at 2.67 Å, 4 Al at 3.17 Å and 4 Sr at 3.49 Å [distorted cuboctahedron]", "Al1": "4 Pt at 2.67 Å, 4 In at 3.17 Å and 4 Sr at 3.49 Å [distorted cuboctahedron]", "Al2": "5 Pt (1 at 2.50 and 4 at 2.53 Å) and 5 Sr (4 at 3.42 and 1 at 3.61 Å)"}, "shortest_distances_of_other_pairs_Å": {"Al–Al": 3.94}, "lowest_mixture_of_other_formulas": [{"formula": "SrPt2Al2", "space_group": "I4/mmm", "share_of_atoms": 0.5, "formation_energy_eV_per_atom": -1.071, "structure_is_from": "OQMD"}, {"formula": "SrPt3Al2", "space_group": "P6/mmm", "share_of_atoms": 0.3, "formation_energy_eV_per_atom": -1.106}, {"formula": "SrPtIn2", "space_group": "Cmcm", "share_of_atoms": 0.2, "formation_energy_eV_per_atom": -0.8, "structure_is_from": "the Materials Project"}], "energy_above_that_mixture_meV_per_atom": 33}, "notes_on_the_results": {"notes": ["No lower state came from starting with parallel or opposed spins."]}, "run_times": {"relaxation_and_ground_state": ["The learned potential PET-MAD, first guess at the structure, which DFT may not use (10 atoms): 15 s on 4 vCPUs (AMD EPYC).", "Our DFT code, r²SCAN single point, 9 runs (10 atoms): from 12 s (196 k-points, light settings) to 26 s (192 k-points, spin-polarised, light settings) on 4 vCPUs (AMD EPYC), summing to 3.0 min.", "Our DFT code, r²SCAN single point, 3 runs (20 atoms, spin-polarised, light settings): from 14 s (98 k-points) to 36 s (128 k-points) on 16 vCPUs (AMD EPYC), summing to 74 s.", "Our DFT code, r²SCAN relaxation, 2 runs (10 atoms, 5 steps): 14 s (196 k-points) and 19 s (432 k-points) on 16 vCPUs (AMD EPYC).", "Our DFT code, r²SCAN single point with band energies (10 atoms, 216 k-points, bands at 121 k-points): 15 s on 16 vCPUs (AMD EPYC).", "Our DFT code, r²SCAN single point with density of states (10 atoms, 147 k-points, 1,176-point k-mesh for the density of states): 12 s on 16 vCPUs (AMD EPYC).", "Our DFT code, r²SCAN+SOC single point with density of states (10 atoms, 147 k-points, 1,176-point k-mesh for the density of states): 31 s on 16 vCPUs (AMD EPYC).", "Together these used 57 vCPU-minutes."]}}